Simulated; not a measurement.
{"film": "amorphous In–Zn oxide (In:Zn = 1:3)", "defect": "one added H", "method": "Plane-wave PAW DFT in VASP 6.6.1, with the potentials In_d, Ga_d_GW, Zn, O and H, at 450 eV, in a periodic amorphous cell of about 72 metal atoms, made self-consistent at the one k-point (¼, ¼, ¼). Each run begins with a rough one in PBEsol, which in a charged cell gives a BRMIX warning, as it starts from neutral atoms. Every run is a single point at a structure that r²SCAN relaxed in our DFT code, in a cell that a learned potential had quenched. A defect's structure is a minimum from a search about one site. It needn't be the lowest there, nor its charge the stable one. The cell has one defect for about 100 O, and a uniform background cancels any charge. Its O are matched to the perfect film's by the least movement, which also names any vacant site, and a distance from the defect is from the nearest of that site and its H. r²SCAN and LAK are meta-GGAs, and HSE06 is a screened hybrid. A shift is a core electron's binding energy, as XPS sees it, less its element's mean in the perfect cell. An initial-state shift has no hole, and is that of the depth of r²SCAN's 1s level, for the metals too. A shift with the hole comes from the cost in total energy of taking an electron from one atom's O 1s, In 3d, Ga 2p or Zn 2p shell and out of the cell, while the valence electrons relax, without spin, and the atoms and the other core electrons are held. That cost less the 1s level's depth is set against its mean over eight O, or two atoms of that metal, drawn at random from the perfect cell, and the difference is added to the initial-state shift. A defect's cell is aligned with the perfect one on the levels of the half of the atoms that lie furthest from the defect. The atoms described are any hydroxyl's O, the nearest metal to any H on metal and, where electrons are trapped, the nearby metal or pair of metals whose spheres gain most s electrons in r²SCAN. Beside an H, those must also match the metals that hold the electrons in our DFT code. If that leaves no O or no metal, the most changed one is added, which is that within 4 Å whose 1s level the defect moves most, up or down. In, Ga and Zn count as bonded to O within 2.65, 2.35 and 2.5 Å, and to H within 2.45, 2.2 and 2.25, and H to O within 1.3.", "film's_making": "The film is modelled by 7 cubic, periodic and stoichiometric cells of 153 atoms, with no surface and no hydrogen of their own. A learned potential cooled each from a melt, at 30 K/ps from 1,900 to 700 K, at no pressure. Most compositions were cooled more slowly, but those like this one then tend to crystallise. 3 more of this film's cells were dropped for beginning to crystallise. r²SCAN relaxed the cells to zero pressure, though a cube keeps a shear stress of about 1 GPa, and aged them: it put a vacancy (neutral, and +2) or a proton at each O, or a hydride beside each metal atom, relaxed, undid that and relaxed again, and kept any form that was over 0.04 eV lower with no O–O or metal–metal bond. A wider search can still find lower ones. A sputtered or ALD film isn't made so, and its structure may differ.", "known_errors": "An initial-state shift can have the wrong sign beside a defect: in our first 450 or so defects, r²SCAN's hole added 0.4 to 1.0 eV at a hydroxyl, and took 0.3 to 1.0 eV from a metal with trapped electrons, 0.2 ± 0.1 from a hydride's metal and 0.1 ± 0.2 from an O beside a vacancy. Beside a charged defect that was alone, with no free carriers, the shifts would be roughly 0.2 eV higher for each positive charge and lower for each negative one, which can be 100% of them, and that isn't added. The few drawn atoms leave the zero of the shifts with a hole unsure by about 0.04 eV, or 8% of a shift of 0.5 eV. In five defects' cells, a cutoff of 600 eV or four k-points moved r²SCAN's shifts by at most 0.01 eV, or 2% of their mean size. Between gases, such shifts were within about 5% of those of PySCF with all electrons, though each metal had only two or three gases. No larger cell was tried, and no second code has repeated a film.", "lab_check": "Against hydroxyls' measured O 1s shifts in eight crystalline hydroxides and oxyhydroxides, r²SCAN's were 14% (0.16 eV) off on average, mostly too small, which passes our bar of 25%. LAK's and HSE06's were 12% off. In amorphous InGaZnO₄, ZnGa₂O₄ and ZnAl₂O₄, seven separations of O 1s from a metal's line, less the same in that metal's own oxide, were 92% (0.23 eV) off in r²SCAN, which misses that bar, though the sources themselves scatter by 0.1 to 0.3 eV. The shifts of metal–metal bonds in GaSe and InSe had the right sign and were 33% too small, but are too few for a test. No shift at a vacancy or a hydride was checked.", "series": "XPS shifts: added H atoms in amorphous In–Zn oxide (In:Zn = 1:3)", "cell": {"name": "cell 2, site 122", "atoms_with_no_defect": "In18 Zn54 O81", "side_Å": 12.27, "film's_density_g/cm³": 6.03}, "charge": "+1", "hydrogen_is": "a hydroxyl", "atoms_within_4_Å_of_the_defect_or_described_below,_by_their_numbers_in_this_cell,_xyz_in_Å": "H 153: 0.00 0.00 0.00; O 138: 0.34 -0.23 0.92; O 86: -0.38 0.70 -1.44; Zn 46: 1.52 1.49 0.74; Zn 58: 0.95 -2.11 0.46; Zn 59: -1.31 0.28 2.01; Zn 48: 1.46 0.17 -2.09; Zn 21: -2.39 -0.32 -0.88; O 76: -2.33 1.10 0.48; Zn 18: -1.13 2.32 -0.53; O 97: 1.56 -1.66 -1.35; O 131: 2.68 1.02 -0.74; O 143: 0.17 2.87 0.85; Zn 68: -0.11 -2.12 -2.28; O 148: -1.93 -2.05 -1.70; Zn 34: -1.10 0.72 -3.25; O 103: -2.26 -1.42 2.30; O 82: -0.42 -3.49 0.57; O 145: -0.43 1.27 3.43; O 80: 2.65 -2.28 1.40; Zn 65: 3.11 -0.49 2.15; Zn 20: -1.01 -2.85 2.33; O 94: 0.06 -0.77 -3.82; O 83: 2.84 1.63 2.19", "atoms": [{"line": "O 1s of atom 138", "is": "a hydroxyl's O", "neighbours_(and_how_many_O_each_metal_has)": "Zn at 2.03 Å (4 O), Zn at 2.04 Å (4 O), Zn at 2.09 Å (4 O); H at 1.003 Å", "from_the_defect_Å": 1.0, "in_the_perfect_film": "Zn at 1.94 Å (4 O), Zn at 1.99 Å (4 O), Zn at 2.00 Å (4 O), Zn at 2.22 Å (5 O)", "moved_from_there_Å": 0.66, "initial-state_shift_in_r²SCAN_eV": 0.71, "of_which_the_change_from_the_perfect_film_eV": 0.97, "shift_with_the_hole_eV": {"r²SCAN": 1.39, "LAK": 1.53, "HSE06": 1.4}}, {"line": "Zn 2p of atom 65", "is": "the most changed metal within 4 Å", "neighbours": "O at 1.94, 1.94, 2.00 and 2.14 Å; nearest metal Zn at 2.90 Å", "from_the_defect_Å": 3.81, "in_the_perfect_film": "O at 1.97, 1.99, 2.05, 2.21 and 2.22 Å; nearest metal Zn at 2.68 Å", "moved_from_there_Å": 0.29, "initial-state_shift_in_r²SCAN_eV": 0.2, "of_which_the_change_from_the_perfect_film_eV": 0.37, "shift_with_the_hole_eV": {"r²SCAN": 0.33, "LAK": 0.36, "HSE06": 0.32}}], "other_atoms_within_4_Å": {"columns": "the atom (and its neighbours), its distance from the defect in Å, its initial-state shift in r²SCAN, and the change in that from the perfect film, in eV", "rows": ["O 86 (Zn4) 1.65 -0.24 0.12", "Zn 46 (4 O) 2.25 0.07 0.28", "Zn 58 (4 O) 2.36 0.02 0.17", "Zn 59 (4 O) 2.42 0.02 0.10", "Zn 48 (5 O) 2.56 -0.05 0.09", "Zn 21 (5 O) 2.57 0.33 0.06", "O 76 (Zn4) 2.62 0.12 0.02", "Zn 18 (4 O) 2.63 -0.10 0.05", "O 97 (Zn4) 2.65 0.03 0.04", "O 131 (InZn3) 2.97 0.03 0.09", "O 143 (InZn3) 3.00 0.09 0.01", "Zn 68 (4 O) 3.12 -0.02 0.06", "O 148 (Zn4) 3.29 0.31 0.04", "Zn 34 (4 O) 3.50 -0.14 0.08", "O 103 (Zn4) 3.52 0.35 0.03", "O 82 (InZn3) 3.56 0.12 0.04", "O 145 (In3Zn) 3.69 0.09 0.12", "O 80 (InZn2, was InZn4) 3.76 0.12 0.16", "Zn 20 (4 O) 3.82 0.13 -0.01", "O 94 (InZn4) 3.90 0.22 0.10", "O 83 (InZn3) 3.94 0.33 0.40"]}, "initial-state_shifts_in_r²SCAN_of_the_cell's_80_O_other_than_a_hydroxyl's": {"mean_change_from_the_perfect_film_of_the_12_within_4_Å_eV": 0.1, "greatest_eV": {"here": 0.61, "at_the_same_sites_in_the_perfect_film": 0.61}, "number_over_+0.8_eV": {"here": 0, "at_the_same_sites_in_the_perfect_film": 0}}, "rough_addition_to_the_shifts_beside_the_defect_if_it_were_alone,_with_no_background_or_free_carriers,_as_a_point_charge_in_the_film's_calculated_static_permittivity_eV": 0.2, "mean_seconds_for_one_hole_on_16_vCPUs,_with_the_last_two_starting_from_r²SCAN's_orbitals": {"the start in PBEsol": 152, "r²SCAN": 284, "LAK": 473, "HSE06": 1702}, "run_times": ["r²SCAN ground state, with core levels and field gradients, in VASP, 2 runs (153 to 154 atoms): 330 to 414 s each on 16 vCPUs (AMD EPYC, Intel Xeon).", "single points with a core hole in r²SCAN, then LAK, then HSE06, in VASP, 2 runs (154 atoms): 1,913 to 3,315 s each on 16 vCPUs (AMD EPYC, Intel Xeon).", "LAK ground state, with core levels and field gradients, in VASP (154 atoms): 425 s on 16 vCPUs (AMD EPYC).", "HSE06 ground state, with core levels and field gradients, in VASP (154 atoms): 2,200 s on 16 vCPUs (Intel Xeon)."]}